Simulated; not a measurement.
{"formula": "Ag5Sc2Cl12", "space_group": "C2/m", "property": "relaxed structure and formation energy", "method": {"name": "r²SCAN+rVV10", "program": "dft"}, "notes": ["A learned potential took the relaxation's first steps, and DFT finished it. No distortion of lower symmetry was looked for, except any that an order of spins or orbitals brings, so the crystal may be unstable against one.", "The hull is built from a list of measured and predicted phases of these elements, in the same method. Most of those were relaxed by a learned potential and then loosely by DFT, which in a few left the potential's cell as it was.", "In our tests the cohesive energies of 22 transition metals missed by 0.4 eV per atom on average, and a compound carries its elements' errors in proportion.", "The states at the Fermi level are averaged over about 0.1 eV.", "A label such as Ag1 counts that element's sites, in the structure's order.", "Our list of phases has no other structure of this formula, so none was compared."], "caution": "Some of these results are doubtful; see the notes after them.", "structure": {"cell": {"a": 13.71, "b": 7.296, "c": 9.129, "beta": 103.31}, "sites": [["Ag", "2a", 0, 0, 0], ["Ag", "4i", 0.2776, 0, 0.7943], ["Ag", "4i", 0.2878, 0, 0.1232], ["Sc", "4h", 0, 0.2504, 0.5], ["Cl", "4i", 0.0417, 0, 0.3368], ["Cl", "4i", 0.4627, 0, 0.6702], ["Cl", "8j", 0.1295, 0.2452, 0.0274], ["Cl", "8j", 0.1761, 0.2602, 0.6378]], "relaxed_in": "r²SCAN+rVV10", "before_relaxation": {"source": "a calculated one from the Alexandria database", "space_group": "C2/m", "cell": {"a": 14.073, "b": 7.352, "c": 9.767, "beta": 104.99}, "sites": [["Ag", "2a", 0, 0, 0], ["Ag", "4i", 0.2765, 0, 0.7961], ["Ag", "4i", 0.2936, 0, 0.1184], ["Sc", "4h", 0, 0.2492, 0.5], ["Cl", "4i", 0.0454, 0, 0.3525], ["Cl", "4i", 0.4556, 0, 0.6506], ["Cl", "8j", 0.1313, 0.244, 0.0329], ["Cl", "8j", 0.1712, 0.26, 0.6504]]}}, "values": {"formation_energy_eV_per_atom": -1.411, "energy_above_hull_meV_per_atom": 32, "cohesive_energy_eV_per_atom": 3.52, "band_gap_eV": 0.0, "states_at_fermi_level_per_eV_per_atom": 0.09, "unenhanced_sommerfeld_coefficient_mJ_per_K2_per_mol_of_atoms": 0.2, "density_g_per_cm3": 3.94, "volume_Å3_per_atom": 23.39, "magnetic_order": "none", "dimensions_of_bonding": 3, "is_polar": false, "nearest_neighbours_Å": {"Sc–Cl": 2.45, "Ag–Cl": 2.49}, "neighbours": {"Ag1": "6 Cl (4 at 2.49 and 2 at 3.00 Å) [AgCl₆ octahedron, uneven bonds, angles 86 to 94°]", "Ag2": "5 Cl (2 at 2.58, 2 at 2.60 and 1 at 3.01 Å) and 1 Ag at 2.97 Å", "Ag3": "6 Cl (2 at 2.71, 2 at 2.75 and 2 at 2.79 Å) and 1 Ag at 2.97 Å [AgCl₆ trigonal prism]", "Sc": "6 Cl (2 at 2.45, 2 at 2.51 and 2 at 2.52 Å) [ScCl₆ octahedron, angles 86 to 93°]", "Cl1 and Cl2": "2 Sc at 2.51 to 2.52 Å (92 to 94° apart) and 1 Ag at 3.00 to 3.01 Å", "Cl3": "4 Ag at 2.49 to 2.79 Å", "Cl4": "1 Sc at 2.45 Å and 2 Ag at 2.58 and 2.75 Å"}, "shortest_distances_of_other_pairs_Å": {"Sc–Sc": 3.64}, "lowest_mixture_of_other_formulas": [{"formula": "Ag5Cl6", "space_group": "C2/m", "share_of_atoms": 0.579, "formation_energy_eV_per_atom": -0.666, "structure_is_from": "Alexandria"}, {"formula": "ScCl3", "space_group": "R-3", "share_of_atoms": 0.421, "formation_energy_eV_per_atom": -2.51, "structure_is_from": "the Materials Project"}], "energy_above_that_mixture_meV_per_atom": 32}, "notes_on_the_results": {"notes": ["Through its 6 Cl, Ag1 shares edges with 2 Ag, and corners with 8 Ag (Ag–Cl–Ag 144°) and 4 Sc. Through its 5 Cl, Ag2 shares edges with 3 Ag, and corners with 2 Ag (Ag–Cl–Ag 144°) and 4 Sc. Through its 6 Cl, Ag3 shares edges with 6 Ag, and corners with 2 Ag (Ag–Cl–Ag 144°) and 2 Sc. Through its 6 Cl, Sc shares edges with 2 Sc, and corners with 8 Ag.", "The formation energy is relative to fcc Ag, hcp Sc (ferromagnetic in r²SCAN+rVV10, unlike the real metal; the moments lower that metal by about 40 meV per Sc atom) and Cl₂ molecules.", "No lower state came from starting with parallel or opposed spins.", "By the formula's charges, there are holes on its Ag or its anions, which r²SCAN+rVV10 may spread too far. So the real crystal may have moments or a gap, as most other salts with such holes do in our calculations."], "on_the_method": {"known_error": "On compounds with a large volume per atom in our tests, it missed measured formation enthalpies by 0.06 eV per atom and volumes by 1.7% on average. Its competing phases and elements may have used any of our builds. Put on one zero, their energies agreed within 0.13 meV per atom in nine of ten, but about one magnetic run in fifty ended in another state."}}, "run_times": {"relaxation_and_ground_state": ["The learned potential PET-MAD, first guess at the structure, which DFT may not use (19 atoms): 12 s on 4 vCPUs (AMD EPYC).", "r²SCAN+rVV10 single point, 10 runs (19 atoms): from 12 s (72 k-points, light settings) to 30 s (245 k-points) on 16 vCPUs (Intel Xeon), summing to 3.4 min.", "r²SCAN+rVV10 relaxation (19 atoms, 96 k-points, 6 steps): 36 s on 16 vCPUs (Intel Xeon).", "r²SCAN+rVV10 single point with band energies (19 atoms, 120 k-points, bands at 154 k-points): 48 s on 16 vCPUs (Intel Xeon).", "Together these used 77 vCPU-minutes."]}}